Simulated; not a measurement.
{"formula": "Bi14MoO24", "space_group": "I4/m", "property": "orbital make-up of the electronic states", "method": {"name": "r²SCAN, with Löwdin's projections of the states", "program": "our DFT code", "known_error": "In our tests on 61 crystals, our DFT code and VASP agreed within 0.05 eV on a centre and 1 point on a share nine times in ten, but another choice of orbitals often changes a share by 10 to 60% of itself, and typically moves a centre by 0.1 eV, or by 0.3 for an early metal's d and 0.7 for a metal's p."}, "notes": ["Our DFT code projects the states on free atoms' orbitals, made orthogonal by Löwdin's method, and our own script averages over energy, so counts and shares are approximate.", "A shell's centre is the mean energy of the middle 80% of its filled states, over all its element's atoms, and its marks are the means around their 10% and 90% points. Its count includes its share of the bonds, so a formally empty shell has one too.", "What a shell has below the lowest energy that is counted, as in the 2s bands of N, O and F, is left out, so its count can be short.", "Energies are from the valence-band top, and states are counted down to −12 eV, or −17 for Bi 6s. A shell may have gaps between its marks, so its centre is a mean and needn't be a level. Weight in a distant band can pull a mark far out, and the centre too.", "The shares of the highest filled and the lowest empty state are means over any states that are degenerate with them. Those within 0.3 eV can differ, since a flatter band nearby can outweigh that state.", "The rest of the states lies in shells that aren't named, such as most elements' outer s, or in no orbital, as between the atoms. Most metals' empty p shells aren't projected on, so their neighbours' counts and shares take in part of that weight.", "These states are calculated without spin–orbit coupling, which would split Bi 6p."], "caution": "The crystal's structure or ground state is in some doubt; see the notes after the results.", "values": {"filled_shells": {"Bi 6s": {"electrons_per_atom": 1.7, "centre_eV": -7.99, "lower_mark_eV": -9.9, "upper_mark_eV": -0.6}, "Bi 6p": {"electrons_per_atom": 1.4, "centre_eV": -3.3, "lower_mark_eV": -4.8, "upper_mark_eV": -0.9}, "Mo 4d": {"electrons_per_atom": 3.7, "centre_eV": -4.01, "lower_mark_eV": -5.3, "upper_mark_eV": -1.6}, "O 2p": {"electrons_per_atom": 5.0, "centre_eV": -2.31, "lower_mark_eV": -5.4, "upper_mark_eV": -0.5}}, "shares_within_0.3_eV_of_the_valence_band_top_percent": {"O 2p": 74, "Bi 6s": 16, "Bi 6p": 8, "the rest": 2}, "shares_within_0.3_eV_of_the_conduction_band_bottom_percent": {"Mo 4d": 39, "O 2p": 31, "Bi 6s": 10, "Bi 6p": 3, "the rest": 16}, "shares_of_the_highest_filled_state_percent": {"O 2p": 73, "Bi 6s": 17, "Bi 6p": 7, "the rest": 2}, "shares_of_the_lowest_empty_state_percent": {"Mo 4d": 42, "O 2p": 29, "Bi 6s": 8, "Bi 6p": 1, "the rest": 20}}, "structure": {"cell": {"a": 8.642, "c": 17.093}, "sites": [["Bi", "4e", 0, 0, 0.3444], ["Bi", "8h", 0.2033, 0.4394, 0], ["Bi", "16i", 0.1094, 0.7046, 0.1678], ["Mo", "2a", 0, 0, 0], ["O", "8g", 0, 0.5, 0.1209], ["O", "8h", 0.0491, 0.2067, 0], ["O", "16i", 0.0809, 0.2541, 0.2538], ["O", "16i", 0.1381, 0.177, 0.418]], "relaxed_in": "r²SCAN", "starting_structure": "a calculated one from the Materials Project"}, "ground_state": {"method": "r²SCAN", "program": "our DFT code", "energy_above_hull_meV_per_atom": 110, "magnetic_order": "none"}, "notes_on_the_results": {"notes": ["The remaining notes are on the crystal's structure and ground state.", "The crystal lies 110 meV per atom above another structure of this formula, one from the Materials Project in space group P1.", "The ground state's band edges weren't searched for again with spin–orbit coupling, so its gap with that may be too wide.", "In r²SCAN, a gap as narrow as this crystal's is often half the real one, or less."]}, "run_times": {"this_property": ["Our DFT code, r²SCAN single point with density of states (39 atoms, 4×4×4 k-mesh, 8×8×8 k-mesh for the density of states): 81 s on 16 vCPUs (AMD EPYC)."]}}